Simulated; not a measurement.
{"formula": "Nb5Ru6Al", "space_group": "Immm", "property": "Bader charges", "method": {"name": "r²SCAN, with Bader's analysis of the density", "program": "our DFT code", "known_error": "In our tests on over 100 crystals, our DFT code's and VASP's mean charges of an element differed by 0.01 e in the median, and by about 0.3 e at most, in perchlorates, where our DFT code's match a calculation with all the electrons."}, "notes": ["Sites are numbered by element in the order of the structure's list, and are given only where an element's atoms differ by 0.05 e or more.", "A Bader charge is not an oxidation state: in a salt it's usually smaller, and in an alloy it also counts how the atoms share the space.", "Our own script averages the atoms' charges, and gives any maximum of the density on a bond between two like atoms of a non-metal or metalloid to those atoms.", "Electrons between the atoms, as in an electride, count as an atom's unless the density has a maximum there."], "values": {"mean_charges_e": {"Nb": 1.16, "Ru": -1.28, "Al": 1.86}, "charges_of_unlike_sites_e": {"Nb1": 1.28, "Nb2": 1.14, "Nb3": 1.13, "Ru1": -1.23, "Ru2": -1.3}, "mean_basin_volumes_Å3": {"Nb": 13.1, "Ru": 18.8, "Al": 6.0}}, "structure": {"cell": {"a": 4.412, "b": 6.122, "c": 13.652}, "sites": [["Nb", "2a", 0, 0, 0], ["Nb", "4i", 0, 0, 0.3343], ["Nb", "4j", 0.5, 0, 0.1724], ["Ru", "4h", 0, 0.2498, 0.5], ["Ru", "8l", 0, 0.2514, 0.1567], ["Al", "2d", 0.5, 0, 0.5]], "relaxed_in": "r²SCAN", "starting_structure": "a calculated one from the Alexandria database"}, "ground_state": {"method": "r²SCAN", "program": "our DFT code", "energy_above_hull_meV_per_atom": 65, "magnetic_order": "none"}, "run_times": {"this_property": ["Our DFT code, r²SCAN single point with Bader charges (12 atoms, 480 k-points): 35 s on 4 vCPUs (AMD EPYC)."]}}